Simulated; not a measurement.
{"step": "MoH2(Cp)* → MoH2* + (Cp)*", "abbreviations": {"Cp": "cyclopentadienyl, C5H5"}, "face": "hexagonal MoSi₂(10-11)", "about": "Part of a network of reactions for the thermal atomic layer deposition of MoSi2 on itself. The slab was cut from the crystal at rev-vdW-DF2's lattice (a = 4.612, c = 6.600 Å), and is 6.8 Å thick, with its lowest 45% of atoms held and Si outermost. In rev-vdW-DF2 it had the lowest surface energy, by only 0.7%, of 24 endings of 6 low-index faces that aren't polar, each in its smallest cell, at chemical potentials midway between those of the film's equilibria with its two neighbouring solids. In rev-vdW-DF2's tests of this slab with Cl, CO and an adatom, a finer k-mesh than the energies' moved an energy of adsorption by up to 0.02 eV (1.5%), a wider cell (where the site was the same) by 0.02 eV (1.3%), and more held layers by 0.03 eV (2.0%), where the percentages are of those energies' mean size. The solid MoSi2 of a cycle's reactions is the usual form, against which this one's static energy is +0.028 eV an atom in rev-vdW-DF2. The film is taken to be this form of the crystal, though it may grow in another, or be amorphous.", "method": "Plane-wave PAW DFT in our DFT code. rev-vdW-DF2 made the structures and vibrations, from starts that learned potentials proposed, and r²SCAN+rVV10, optB88-vdW and RPBE are single points on those structures. optB88-vdW is close kin to rev-vdW-DF2, so their agreement shows little, and RPBE has no dispersion, so it binds large fragments too weakly. A star marks what is adsorbed. Each fragment is alone in its cell on a clean face, where a film that grows is crowded and rough. Energies are electronic, with no zero-point energy unless they say so. The slab is Mo18Si42, with its lowest 27 atoms held, in a cell of 1.07 nm² by 22.5 Å, with a dipole correction. Its k-mesh is 2×2 shifted for structures and 3×3 for energies, which are extrapolated from a Gaussian smearing of 0.2 eV. Each energy had a search for lower electronic states. rev-vdW-DF2's also tested for a magnet, and the other methods have spin only where it found one. Reactants and products are each at their lowest found, and apart, from runs that aren't among those timed here.", "search": "The learned potential PET-MAD began 64 scans, and refined the lowest. Another learned potential climbed from 32 copies of the lowest tops.", "known_errors": ["Against 9 binding energies of H, O and small molecules on Ru, Rh and Ir, derived from measurements, the mean absolute error was 0.33 eV (29% of the mean size) in rev-vdW-DF2, 0.49 (43%) in r²SCAN+rVV10, 0.33 (29%) in optB88-vdW and 0.29 (25%) in RPBE. In rev-vdW-DF2, all of them were too strong. RPBE's error is mostly that of NH₃ and two alkanes, which it binds too weakly or not at all. In rev-vdW-DF2, 7 differences between them of over 0.2 eV (0.61 on average) were 25% off, and 100% had the right sign. So rev-vdW-DF2 missed our pass mark (0.2 eV and 25%, with differences under 50% off and 85% right in sign). Trends between faces are barely tested. No measured case had a halogen, a precursor or a large ligand, or was on Mo or a compound.", "In all 26 whole reactions that were checked against tabulated enthalpies (of metal halides, carbonyls and RuO₄), all four methods put the way from the gaseous precursor to the film too far uphill, by a mean 1.6 to 1.9 eV a molecule (47% to 57% of the mean size). Their spread doesn't show this error, and how it's shared among the steps is unknown.", "A random 162 steps were searched again on PET-MAD alone, about three times as hard and from another seed. In rev-vdW-DF2 its top was over 0.1 eV lower (about 14% of a typical barrier) in 24, and that much higher in 11. Only 10 of the lower ones were converged saddles that lead to the products, and those were at most 0.5 eV lower.", "As a test of the program alone, VASP made r²SCAN+rVV10 single points on the same structures for 1099 steps of smaller fragments without spin. Its barriers differed from our DFT code's by a mean 0.004 eV (0.6% of their mean size), and by at most 0.03."], "outcome": "Its barrier is unknown, which doesn't show that the step is slow. DFT converged no saddle on the lowest proposed path, and gave no sound estimate of its top.", "reaction_energy_eV": {"rev-vdW-DF2": 2.23, "r²SCAN+rVV10": 2.18, "optB88-vdW": 2.11, "RPBE": 2.27, "range": "0.16 eV, 7% of their mean size (0.12 eV without RPBE)", "signs": "agree"}, "doubts": ["Some of these results are doubtful; see the notes after them."], "notes_on_the_results": {"doubts": ["MoH2* moves an atom of the slab by 1.46 Å, so it doesn't simply lie on the face as that was cut.", "MoH2* has an atom of Mo sunk below the slab's outer ones, and lies 0.26 eV in rev-vdW-DF2 under its lowest pose without that. Sites under a face weren't sought, so another face's or fragment's may have been missed."]}, "run_times": ["a search for a fragment's poses with the learned potential PET-MAD (73 atoms): 509 s on 16 vCPUs (Intel Xeon).", "a search for a step's saddles with the learned potential PET-MAD (73 atoms): 3,184 s on 16 vCPUs (Intel Xeon).", "rev-vdW-DF2 search for a saddle and its ends in our DFT code, with the learned potential PET-MAD choosing the steps (73 atoms): 635 s on 16 vCPUs (AMD EPYC).", "rev-vdW-DF2 relaxation of a slab in our DFT code (60 atoms): 35 s on 16 vCPUs (Intel Xeon).", "rev-vdW-DF2 single point on a slab in our DFT code, with a search for lower electronic states, 2 runs (60 atoms): 21 to 159 s each on 16 vCPUs (AMD EPYC, Intel Xeon).", "r²SCAN+rVV10 single point on a slab in our DFT code, with a search for lower electronic states (60 atoms): 94 s on 16 vCPUs (Intel Xeon).", "optB88-vdW single point on a slab in our DFT code, with a search for lower electronic states (60 atoms): 38 s on 16 vCPUs (Intel Xeon).", "RPBE single point on a slab in our DFT code, with a search for lower electronic states (60 atoms): 33 s on 16 vCPUs (Intel Xeon).", "searches for saddles and their ends with a learned potential, and not DFT (73 atoms): 26 s on one shared H100.", "rev-vdW-DF2 relaxation of a held top in our DFT code, with the learned potential PET-MAD choosing the steps (73 atoms): 254 s on 16 vCPUs (Intel Xeon)."]}